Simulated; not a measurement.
{"formula": "Na5AuSb2", "space_group": "R-3m", "property": "band gap", "method": {"name": "HSE06, without phonons or spin–orbit coupling, but for the values that name the coupling", "program": "dft", "known_error": "In our tests on 27 semiconductors to which it gave under 1 eV, HSE06 missed the measured gap by 0.2 eV on average."}, "notes": ["HSE06's band edges were sought on its k-mesh, at points where the ground state's bands lie at or near their edges, and where its own levels pointed to a narrower gap. So a place that symmetry doesn't fix is usually taken from those bands, and is only rough.", "The change that spin–orbit coupling makes to the gap is from HSE06 made self-consistent with it.", "In our tests on 16 gaps under 4 eV, HSE06 with the coupling was 0.2 eV narrower than measured on average, and it can be 1 eV narrower in an ionic crystal.", "Coordinates of k are in the reciprocal axes of the conventional cell."], "structure": {"cell": {"a": 5.249, "c": 26.983}, "sites": [["Na", "3a", 0, 0, 0], ["Na", "6c", 0, 0, 0.1248], ["Na", "6c", 0, 0, 0.2815], ["Au", "3b", 0, 0, 0.5], ["Sb", "6c", 0, 0, 0.4028]], "relaxed_in": "r²SCAN+rVV10", "starting_structure": "a calculated one from the Open Quantum Materials Database"}, "values": {"band_gap_eV": 0.68, "gap_type": "indirect", "valence_top_at": "zone-boundary point k = (0, 0, 1.5)", "conduction_bottom_at": "near k = (0.5, 0, 0.2)", "least_direct_gap_eV": 1.31, "least_direct_gap_at": "near k = (0.47, 0, 1.23)", "band_gap_with_spin_orbit_eV": 0.45, "least_direct_gap_with_spin_orbit_eV": 1.3}, "ground_state": {"method": "r²SCAN+rVV10", "program": "dft", "energy_above_hull_meV_per_atom": 11, "band_gap_eV": 0.48, "band_gap_with_spin_orbit_eV": 0.26, "magnetic_order": "none"}, "run_times": {"this_property": ["HSE06 single point with band energies, 2 runs (8 atoms): 10 s (25 k-points, bands at 4 k-points) and 30 s (75 k-points, bands at 5 k-points) on 16 vCPUs (Intel Xeon).", "HSE06+SOC single point with band energies (8 atoms, 25 k-points, bands at 4 k-points): 73 s on 16 vCPUs (Intel Xeon).", "Together these used 30 vCPU-minutes."]}}